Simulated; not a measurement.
{"series": "HfO2 with 1 Ca on cation sites, 1 anion vacancy and n uncompensated anion vacancies, in a cell of 32 formula units, stress-free", "what_changes": "the number n", "about": "These values are gathered from the members' own records, and the series may have further members that aren't given here. A pair of members is compared in the methods that have both. The methods disagree on it if two put it in opposite orders, each by more than any stated margin, and it's otherwise too close to tell if one is within that margin. Signs are counted likewise. A percentage is null where the mean size is within the margin. Agreement between methods doesn't show that they're right.", "quantities": [{"quantity": "the monoclinic (P2₁/c) phase's energy over the polar phase's, in meV per formula unit"}, {"quantity": "the tetragonal (P4₂/nmc) phase's energy over the polar phase's, in meV per formula unit"}, {"quantity": "the polar phase's gap, in eV", "methods_and_checks": ["DFT, from structures that the learned potential PET-MAD proposed. Each semilocal functional has its own relaxations, and any other method is a single point on those of r²SCAN+rVV10. The gap counts a defect's level. The nearest checks against measurements follow. The HSE06 gap, against a film of Hf0.5Zr0.5O2: 6% too high on 1 value (mark 10%). This met our marks."], "agreement": {"margin": 0.03, "all methods": {"on_each_pair's_order": {"agree": 3, "disagree": 0}}}}, {"quantity": "the barrier to uniform reversal by the tetragonal structure, in meV per formula unit"}, {"quantity": "the barrier to uniform reversal across the cation planes, in meV per formula unit"}, {"quantity": "the barrier on the lowest free path found, in meV per formula unit"}, {"quantity": "the polarisation that reverses by the tetragonal structure, in μC/cm²", "methods_and_checks": ["DFT, from structures that the learned potential PET-MAD proposed. Each semilocal functional has its own relaxations, and any other method is a single point on those of r²SCAN+rVV10. The nearest checks against measurements follow, for r²SCAN+rVV10. The polarisation by the tetragonal route, against spontaneous ones inferred from Y-doped HfO2 films: 12% off on 3 values (mark 20%). This met our marks. That polarisation, against √3 times the remanent one of (111) HfO2 films with Ce, Y or Zr: 2.1 times as large on 5 values (mark 20%); the changes are 46% off; 2 of 2 go the right way. This missed our marks. A remanent value counts only the part of a film that is polar and switches."]}, {"quantity": "the polarisation that reverses across the cation planes, in μC/cm²", "methods_and_checks": ["DFT, from structures that the learned potential PET-MAD proposed. Each semilocal functional has its own relaxations, and any other method is a single point on those of r²SCAN+rVV10. The nearest checks against measurements follow, for r²SCAN+rVV10. The polarisation by the tetragonal route, against spontaneous ones inferred from Y-doped HfO2 films: 12% off on 3 values (mark 20%). This met our marks. That polarisation, against √3 times the remanent one of (111) HfO2 films with Ce, Y or Zr: 2.1 times as large on 5 values (mark 20%); the changes are 46% off; 2 of 2 go the right way. This missed our marks. A remanent value counts only the part of a film that is polar and switches."], "agreement": {"margin": 0.3, "all methods": {"on_each_pair's_order": {"agree": 0, "disagree": 0, "too_close_to_tell": 3}}}}]}